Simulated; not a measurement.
{"formula": "RhPtZnAl", "space_group": "P4mm", "property": "orbital make-up of the electronic states", "method": {"name": "r²SCAN, with Löwdin's projections of the states", "program": "our DFT code", "known_error": "In our tests on 61 crystals, our DFT code and VASP agreed within 0.05 eV on a centre and 1 point on a share nine times in ten, but another choice of orbitals often changes a share by 10 to 60% of itself, and typically moves a centre by 0.1 eV, or by 0.3 for an early metal's d and 0.7 for a metal's p."}, "notes": ["Our DFT code projects the states on free atoms' orbitals, made orthogonal by Löwdin's method, and our own script averages over energy, so counts and shares are approximate.", "A shell's centre is the mean energy of the middle 80% of its filled states, over all its element's atoms, and its marks are the means around their 10% and 90% points. Its count includes its share of the bonds, so a formally empty shell has one too.", "In our tests against measurement (in arXiv:1505.05245 and arXiv:2007.11150), r²SCAN put the d states of Zn and Cd 1.6 to 3.2 eV too high.", "Energies are from the Fermi level, and states are counted down to −12 eV, or −17 for Zn 3d and Al 3p. A shell may have gaps between its marks, so its centre is a mean and needn't be a level. Weight in a distant band can pull a mark far out, and the centre too.", "Densities of states are of both spins, and are converged to about 5%, except beside narrow peaks and in dips. Those at the Fermi level are averaged over about 0.1 eV, so beside a steep edge they take in its tail.", "The rest of the states lies in shells that aren't named, such as most elements' outer s, or in no orbital, as between the atoms. Most metals' empty p shells aren't projected on, so their neighbours' counts and shares take in part of that weight.", "These states are calculated without spin–orbit coupling, which would split Pt 5d."], "structure": {"cell": {"a": 3.044, "c": 5.908}, "sites": [["Rh", "1a", 0, 0, 0], ["Pt", "1a", 0, 0, 0.4891], ["Zn", "1b", 0.5, 0.5, 0.7514], ["Al", "1b", 0.5, 0.5, 0.2355]], "relaxed_in": "r²SCAN", "starting_structure": "a calculated one from the Alexandria database"}, "values": {"filled_shells": {"Rh 4d": {"electrons_per_atom": 8.6, "centre_eV": -2.98, "lower_mark_eV": -5.6, "upper_mark_eV": -1.5}, "Pt 5d": {"electrons_per_atom": 9.2, "centre_eV": -4.13, "lower_mark_eV": -6.7, "upper_mark_eV": -2.1}, "Zn 3d": {"electrons_per_atom": 10.0, "centre_eV": -7.61, "lower_mark_eV": -8.0, "upper_mark_eV": -6.4}, "Al 3p": {"electrons_per_atom": 2.3, "centre_eV": -4.89, "lower_mark_eV": -8.5, "upper_mark_eV": -1.4}}, "states_at_the_fermi_level_per_eV_per_atom": 0.28, "mean_states_per_eV_per_atom_in_ranges_from_the_fermi_level": {"−1.5 to 0 eV": 0.27, "−0.3 to 0 eV": 0.25, "0 to 0.3 eV": 0.29, "0 to 1.5 eV": 0.35}, "shares_at_the_fermi_level_percent": {"Rh 4d": 33, "Pt 5d": 23, "Al 3p": 18, "Zn 3d": 1, "the rest": 25}, "states_at_the_fermi_level_per_eV_per_atom_of_its_element": {"Rh 4d": 0.37, "Pt 5d": 0.25, "Zn 3d": 0.008, "Al 3p": 0.2}}, "ground_state": {"method": "r²SCAN", "program": "our DFT code", "energy_above_hull_meV_per_atom": 36, "magnetic_order": "none"}, "notes_on_the_results": {"notes": ["Within 1.5 eV of the Fermi level the density of states, per eV and atom and averaged over about 0.1 eV, is highest (0.67) at the lower end of that range. Within 1.5 eV of the Fermi level it is lowest (0.19) at −0.65 eV."]}, "run_times": {"this_property": ["Our DFT code, r²SCAN single point with density of states (4 atoms, 864 k-points, 5,324-point k-mesh for the density of states): 32 s on 4 vCPUs (AMD EPYC)."]}}